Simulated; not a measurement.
{"formula": "NbN2F5", "space_group": "Imm2", "property": "band gap under pressure", "method": {"name": "r²SCAN+rVV10, from cells of slightly less and more volume with the shape and atoms relaxed, at 0 K", "program": "dft", "known_error": "In our tests of r²SCAN on nine mostly stiff crystals without moments, the gap's dE/d ln V was on average 1.0 eV from the measured one and its dE/dP 7 meV per GPa, though a soft crystal's error per GPa can be many times that."}, "notes": ["Its molecules, chains or layers are only weakly bound to one another, so the modulus, and any slope per GPa, is rough.", "The remaining notes are on the crystal's structure and ground state.", "The gap of a halide in r²SCAN+rVV10 is typically 25 to 35% too narrow, by our tests."], "caution": "Some of these results are doubtful; see the notes after them.", "values": {"gap_slope_with_pressure_meV_per_GPa": -17.2, "gap_slope_with_log_volume_eV": 0.17, "least_direct_gap_slope_with_log_volume_eV": 0.17, "hydrostatic_bulk_modulus_GPa": 9.8}, "structure": {"cell": {"a": 7.185, "b": 8.498, "c": 4.198}, "sites": [["Nb", "2a", 0, 0, 0], ["N", "4c", 0.4239, 0, 0.4026], ["F", "2a", 0, 0, 0.4517], ["F", "8e", 0.1786, 0.152, 0.912]], "relaxed_in": "r²SCAN+rVV10", "starting_structure": "a calculated one from the Alexandria database"}, "ground_state": {"method": "r²SCAN+rVV10", "program": "dft", "energy_above_hull_meV_per_atom": 61, "band_gap_eV": 5.76, "magnetic_order": "none"}, "notes_on_the_results": {"notes": ["With 2% less and more volume (steps of 0.02 in ln V), and the shape and atoms relaxed, the pressure changes by +0.21 and −0.18 GPa, which is a bulk modulus of 9.8 GPa. Each 1% of volume changes a by 0.53%, b by 0.43% and c by 0.04%.", "The r²SCAN+rVV10 gap changes by −3 meV when squeezed and by +4 meV when stretched, so dE/d ln V is 0.17 eV and dE/dP is −17.2 meV per GPa.", "The gap stays direct, so the least direct gap has nearly the same slope.", "Its elastic constants didn't settle whether the structure is mechanically stable, and these results are for it with its symmetry kept.", "A slope of under 1 eV in the volume is within the method's error, so even its sign is unsure."]}, "run_times": {"this_property": ["r²SCAN+rVV10 relaxation in a fixed cell, 6 runs (8 atoms, 360 k-points): from 6 s (1 step) to 14 s (5 steps) on 16 vCPUs, summing to 61 s.", "r²SCAN+rVV10 single point with band energies, 3 runs (8 atoms, 80 k-points, bands at 48 k-points): 9 s each on 4 vCPUs (Intel Xeon), summing to 27 s.", "Together these used 18 vCPU-minutes."]}}